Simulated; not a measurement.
{"material": "amorphous Ga₀.₉Al₀.₁O₁.₅ on Si", "family": "amorphous insulators on silicon, germanium and other cubic channels", "design": {"channel": "Si", "host": "Ga", "guest": "Al", "share": 0.1, "nitrogen": 0}, "what": "one cell of amorphous Ga₀.₉Al₀.₁O₁.₅", "formula": "Al5Ga45O75", "method": "Quenched from the melt with the learned potential PET-MAD, which also gave the vibrations, and relaxed with its cell in r²SCAN (our DFT code). The gap with vibrations is from one snapshot, so its difference from the gap at rest is noisy. A gap is at Γ. It passes over one filled level for every 20 anions, and up to as many empty ones that are spread over fewer than ten atoms. The optical permittivity is from r²SCAN in VASP.", "check_against_measurements": {"summary": "This method failed its check, against internal photoemission from one group on 12 channels and photoemission from seven groups on silicon. Between channels, a change in the insulator's conduction edge over the channel's valence edge was 0.68 eV off (root mean square), where 0.5 was allowed and predicting no change gives 0.70. A change of insulator was 0.69 eV off for electrons, against 0.64, and 0.87 for holes, against 0.92. Without silica, both were about twice as far off as predicting no change. Against internal photoemission, the conduction edges of insulators other than silica lay 0.5 eV too low on silicon, on average, and 0.5 eV too high on germanium. Barriers for holes were 0.7 eV too high on average, and Al₂O₃'s and HfO₂'s on silicon 0.9 to 2.3 eV too high. Nine of the alloy channels weren't compared, SiGe among them. The channel's gap, which the barrier for electrons subtracts, is unchecked, as are the density, the permittivity and the bonds.", "properties": {}}, "caveats": ["By our own rule, a cell is partly crystallised if its cations' strongest Bragg peak is over half a perfect crystal's. Glassy ones have 0.15 to 0.4 of it, and some lie between.", "The hybrid's gaps of these glasses can miss those of real films by about 2 eV either way. Silica's is 9.9 eV against a measured 8.9 (Afanas'ev and Stesmans, 2000)."], "quench_ps": 14.7, "partly_crystallised": false, "density_g_cm3": 4.989, "optical_permittivity_zz": 3.411, "gap_ev": {"r2scan": 2.687, "hse06": 3.861, "dielectric_dependent_pbe0": 5.039, "dielectric_dependent_pbe0_with_vibrations": 4.897}, "cations": {"Al": {"anions_around": 4.4, "median_bond_angstrom": 1.777}, "Ga": {"anions_around": 4.533, "median_bond_angstrom": 1.882}}, "largest_force_left_ev_angstrom": 0.019, "structure_from_learned_potential": {"lattice_angstrom": [[11.424, 0.0, 0.0], [0.0, 11.424, 0.0], [0.0, 0.0, 11.424]], "sites_fractional": [["Al", 0.4503, 0.7364, 0.9559], ["O", 0.5239, 0.4078, 0.9978], ["O", 0.8463, 0.7523, 0.4374], ["O", 0.6778, 0.7392, 0.6037], ["Ga", 0.6975, 0.4087, 0.7523], ["O", 0.1882, 0.0513, 0.9639], ["O", 0.8906, 0.2536, 0.2369], ["Ga", 0.0865, 0.8976, 0.6542], ["O", 0.6545, 0.1818, 0.5978], ["Ga", 0.8962, 0.093, 0.2636], ["Ga", 0.9655, 0.629, 0.7297], ["O", 0.616, 0.9702, 0.6777], ["O", 0.5651, 0.1615, 0.3961], ["Al", 0.8393, 0.3308, 0.1159], ["O", 0.7572, 0.8282, 0.8075], ["Ga", 0.1537, 0.2069, 0.5767], ["O", 0.6038, 0.0959, 0.9267], ["O", 0.756, 0.0368, 0.199], ["O", 0.0161, 0.9746, 0.7804], ["O", 0.2512, 0.6254, 0.6939], ["O", 0.8529, 0.9991, 0.9765], ["Ga", 0.3987, 0.8428, 0.4902], ["O", 0.6789, 0.9476, 0.4367], ["Ga", 0.1117, 0.0967, 0.8344], ["O", 0.4487, 0.79, 0.3429], ["Ga", 0.85, 0.9587, 0.8008], ["O", 0.9079, 0.7833, 0.1152], ["O", 0.8718, 0.1241, 0.422], ["Ga", 0.6086, 0.2978, 0.4869], ["O", 0.2924, 0.1488, 0.5175], ["Ga", 0.5348, 0.2402, 0.9802], ["Ga", 0.963, 0.9333, 0.0736], ["O", 0.7038, 0.6495, 0.0389], ["Ga", 0.5906, 0.817, 0.7182], ["Ga", 0.9849, 0.675, 0.484], ["O", 0.5946, 0.2928, 0.8055], ["Ga", 0.4023, 0.4159, 0.4489], ["Ga", 0.877, 0.7441, 0.2725], ["O", 0.449, 0.1358, 0.7341], ["O", 0.6523, 0.5931, 0.4061], ["Ga", 0.5867, 0.0527, 0.5227], ["Ga", 0.0884, 0.3376, 0.9912], ["Ga", 0.3595, 0.4284, 0.9653], ["O", 0.6571, 0.4571, 0.6093], ["O", 0.3866, 0.5784, 0.4633], ["Ga", 0.2661, 0.6218, 0.0991], ["O", 0.0104, 0.0024, 0.2086], ["Ga", 0.209, 0.4645, 0.752], ["O", 0.2546, 0.9696, 0.3244], ["Ga", 0.2462, 0.6347, 0.5293], ["O", 0.1119, 0.5681, 0.4766], ["O", 0.0675, 0.9771, 0.5116], ["O", 0.3072, 0.4672, 0.1327], ["O", 0.0423, 0.4901, 0.7458], ["Ga", 0.6521, 0.4957, 0.0174], ["O", 0.8894, 0.5834, 0.2678], ["Ga", 0.4464, 0.2969, 0.7228], ["O", 0.2688, 0.3761, 0.3807], ["Al", 0.9397, 0.0684, 0.5483], ["O", 0.0398, 0.7651, 0.3457], ["O", 0.8486, 0.3474, 0.7521], ["O", 0.5637, 0.728, 0.8521], ["Ga", 0.8756, 0.2883, 0.3974], ["O", 0.1006, 0.6082, 0.0841], ["Al", 0.4003, 0.8808, 0.1992], ["O", 0.7252, 0.428, 0.1483], ["Ga", 0.8666, 0.225, 0.8558], ["Ga", 0.502, 0.1504, 0.2507], ["O", 0.1934, 0.4315, 0.9176], ["O", 0.0351, 0.7463, 0.6358], ["O", 0.3729, 0.2477, 0.9815], ["O", 0.1098, 0.2133, 0.4072], ["O", 0.28, 0.7781, 0.1407], ["O", 0.5004, 0.8018, 0.089], ["O", 0.2443, 0.9123, 0.6905], ["O", 0.959, 0.4124, 0.0607], ["O", 0.7143, 0.8051, 0.2482], ["O", 0.9936, 0.1915, 0.6276], ["O", 0.4432, 0.776, 0.639], ["O", 0.5943, 0.1956, 0.1273], ["O", 0.025, 0.227, 0.8865], ["Ga", 0.2365, 0.3532, 0.2205], ["Ga", 0.005, 0.7097, 0.0061], ["O", 0.0825, 0.8508, 0.9882], ["Ga", 0.2837, 0.1412, 0.067], ["Ga", 0.7223, 0.5904, 0.5507], ["Ga", 0.6558, 0.465, 0.2948], ["O", 0.4365, 0.9885, 0.5295], ["O", 0.3392, 0.1917, 0.2389], ["O", 0.3647, 0.4158, 0.788], ["Ga", 0.7681, 0.8539, 0.5336], ["Ga", 0.2389, 0.8963, 0.0087], ["O", 0.8613, 0.9532, 0.6174], ["O", 0.1662, 0.2543, 0.1074], ["O", 0.3409, 0.9887, 0.0981], ["O", 0.7348, 0.359, 0.3987], ["O", 0.5234, 0.3881, 0.3508], ["O", 0.96, 0.3852, 0.4896], ["O", 0.8794, 0.5875, 0.5965], ["O", 0.9163, 0.6698, 0.8779], ["O", 0.5493, 0.5874, 0.2149], ["Ga", 0.9787, 0.3666, 0.6517], ["Ga", 0.2449, 0.1268, 0.3643], ["O", 0.7919, 0.108, 0.7813], ["O", 0.1612, 0.3685, 0.6113], ["Ga", 0.0047, 0.519, 0.1836], ["O", 0.5174, 0.9834, 0.2452], ["Ga", 0.1143, 0.4041, 0.4327], ["O", 0.2097, 0.1425, 0.7199], ["Ga", 0.1387, 0.8814, 0.3862], ["Ga", 0.5017, 0.639, 0.3629], ["Ga", 0.3146, 0.7723, 0.7378], ["Al", 0.6612, 0.9454, 0.2841], ["O", 0.714, 0.5227, 0.865], ["O", 0.2445, 0.7897, 0.4853], ["O", 0.4629, 0.332, 0.5677], ["O", 0.0918, 0.4222, 0.2699], ["O", 0.7965, 0.2371, 0.0027], ["Ga", 0.7377, 0.6898, 0.8851], ["O", 0.371, 0.6045, 0.973], ["Ga", 0.719, 0.0905, 0.0431], ["O", 0.3352, 0.8202, 0.8922], ["Ga", 0.6211, 0.7194, 0.1543], ["Ga", 0.3368, 0.056, 0.6474], ["Ga", 0.6234, 0.1174, 0.7579]]}, "structure_after_r2scan": {"lattice_angstrom": [[11.543, -0.072, 0.11], [-0.072, 11.432, -0.073], [0.11, -0.073, 11.283]], "sites_fractional": [["Al", 0.4485, 0.7373, 0.9561], ["O", 0.5223, 0.4119, 0.002], ["O", 0.8497, 0.761, 0.4337], ["O", 0.6755, 0.7403, 0.5999], ["Ga", 0.6996, 0.4069, 0.7533], ["O", 0.1875, 0.0508, 0.964], ["O", 0.8883, 0.2551, 0.2359], ["Ga", 0.0892, 0.8959, 0.6542], ["O", 0.6531, 0.1833, 0.5998], ["Ga", 0.8945, 0.0943, 0.2597], ["Ga", 0.9664, 0.6271, 0.7255], ["O", 0.6164, 0.9693, 0.6786], ["O", 0.5641, 0.1617, 0.398], ["Al", 0.8384, 0.3332, 0.1159], ["O", 0.7589, 0.8268, 0.8042], ["Ga", 0.1584, 0.2054, 0.5757], ["O", 0.6023, 0.0967, 0.928], ["O", 0.753, 0.0398, 0.198], ["O", 0.0153, 0.9744, 0.7798], ["O", 0.2485, 0.6247, 0.696], ["O", 0.8512, 0.9985, 0.9741], ["Ga", 0.4011, 0.8397, 0.4935], ["O", 0.6782, 0.95, 0.4361], ["Ga", 0.1107, 0.0956, 0.8353], ["O", 0.4524, 0.7883, 0.3448], ["Ga", 0.8493, 0.9593, 0.7967], ["O", 0.9069, 0.7824, 0.1131], ["O", 0.8754, 0.1243, 0.4218], ["Ga", 0.607, 0.2986, 0.4892], ["O", 0.2967, 0.1463, 0.5157], ["Ga", 0.5355, 0.2441, 0.9821], ["Ga", 0.9615, 0.9323, 0.0671], ["O", 0.7021, 0.6538, 0.0402], ["Ga", 0.5903, 0.8162, 0.7195], ["Ga", 0.9845, 0.6769, 0.4782], ["O", 0.5939, 0.2938, 0.8088], ["Ga", 0.4013, 0.4134, 0.4502], ["Ga", 0.8716, 0.7436, 0.2695], ["O", 0.4492, 0.1359, 0.7356], ["O", 0.651, 0.5921, 0.4063], ["Ga", 0.5853, 0.0533, 0.5241], ["Ga", 0.0881, 0.3354, 0.9936], ["Ga", 0.3596, 0.4306, 0.966], ["O", 0.6596, 0.456, 0.6104], ["O", 0.3853, 0.5762, 0.4652], ["Ga", 0.2638, 0.624, 0.1008], ["O", 0.0074, 0.005, 0.2019], ["Ga", 0.2086, 0.4642, 0.7537], ["O", 0.2636, 0.9632, 0.3212], ["Ga", 0.2437, 0.6326, 0.5292], ["O", 0.1104, 0.5676, 0.4759], ["O", 0.073, 0.9746, 0.5101], ["O", 0.304, 0.47, 0.1337], ["O", 0.0418, 0.4893, 0.7445], ["Ga", 0.6502, 0.4998, 0.0199], ["O", 0.8922, 0.584, 0.2735], ["Ga", 0.4468, 0.2969, 0.727], ["O", 0.2682, 0.3776, 0.3813], ["Al", 0.9467, 0.0668, 0.5445], ["O", 0.0455, 0.7624, 0.342], ["O", 0.8484, 0.3454, 0.7519], ["O", 0.5646, 0.7285, 0.8541], ["Ga", 0.8713, 0.2883, 0.3989], ["O", 0.1001, 0.6099, 0.0852], ["Al", 0.3937, 0.8858, 0.2032], ["O", 0.7261, 0.431, 0.1473], ["Ga", 0.8679, 0.2234, 0.8543], ["Ga", 0.5018, 0.1521, 0.252], ["O", 0.1921, 0.4304, 0.9185], ["O", 0.0369, 0.7454, 0.633], ["O", 0.3752, 0.2493, 0.9797], ["O", 0.1154, 0.2071, 0.4066], ["O", 0.2759, 0.7803, 0.1444], ["O", 0.495, 0.8019, 0.0915], ["O", 0.2445, 0.9116, 0.6928], ["O", 0.9604, 0.4125, 0.0625], ["O", 0.7112, 0.8068, 0.2472], ["O", 0.9984, 0.1885, 0.6298], ["O", 0.4436, 0.775, 0.6417], ["O", 0.5945, 0.1998, 0.1285], ["O", 0.0241, 0.2256, 0.8873], ["Ga", 0.2358, 0.353, 0.2209], ["Ga", 0.0055, 0.707, 0.0048], ["O", 0.0834, 0.8482, 0.9851], ["Ga", 0.2857, 0.1414, 0.0644], ["Ga", 0.7217, 0.5909, 0.551], ["Ga", 0.6541, 0.4637, 0.2949], ["O", 0.4371, 0.9866, 0.532], ["O", 0.3409, 0.1914, 0.2375], ["O", 0.3645, 0.4175, 0.7888], ["Ga", 0.7659, 0.8577, 0.532], ["Ga", 0.2376, 0.8967, 0.0094], ["O", 0.8634, 0.9545, 0.6141], ["O", 0.1681, 0.2535, 0.1067], ["O", 0.3419, 0.9901, 0.095], ["O", 0.7332, 0.3589, 0.3984], ["O", 0.5225, 0.3854, 0.3499], ["O", 0.9609, 0.3805, 0.4916], ["O", 0.878, 0.5915, 0.5918], ["O", 0.916, 0.6696, 0.8763], ["O", 0.5484, 0.586, 0.2142], ["Ga", 0.9814, 0.3612, 0.6538], ["Ga", 0.2489, 0.1224, 0.3621], ["O", 0.7904, 0.1075, 0.7806], ["O", 0.1635, 0.3672, 0.6108], ["Ga", 0.007, 0.5191, 0.1872], ["O", 0.5155, 0.9848, 0.2455], ["Ga", 0.1143, 0.4043, 0.4344], ["O", 0.2108, 0.1435, 0.721], ["Ga", 0.1461, 0.8752, 0.3851], ["Ga", 0.5018, 0.6374, 0.3649], ["Ga", 0.3132, 0.7722, 0.7389], ["Al", 0.6578, 0.9472, 0.2828], ["O", 0.7135, 0.5241, 0.8648], ["O", 0.2476, 0.7873, 0.4859], ["O", 0.4626, 0.3334, 0.57], ["O", 0.0912, 0.4203, 0.2708], ["O", 0.7962, 0.2381, 0.0024], ["Ga", 0.7392, 0.6909, 0.8846], ["O", 0.368, 0.6059, 0.9719], ["Ga", 0.7177, 0.0924, 0.0418], ["O", 0.3353, 0.8198, 0.8936], ["Ga", 0.6141, 0.7226, 0.1551], ["Ga", 0.3369, 0.0568, 0.6492], ["Ga", 0.6231, 0.1174, 0.7594]]}, "run_times": ["r²SCAN and HSE06 on the channel's crystal in our DFT code (8 atoms): 26 s on 16 vCPUs (Intel Xeon).", "melt, quench and vibrations of the glass with PET-MAD, 6 runs (125 atoms): 2,692 to 2,818 s each on 4 vCPUs (AMD EPYC).", "r²SCAN relaxation of the glass in our DFT code, 6 runs (125 atoms): 127 to 565 s each on 16 vCPUs (AMD EPYC, Intel Xeon).", "levels of the glass in our DFT code, once with HSE06 and twice with dielectric-dependent PBE0, 6 runs (125 atoms): 370 to 1,237 s each on 16 vCPUs (AMD EPYC, Intel Xeon).", "melt and quench of the insulator on the channel with PET-MAD, 10 runs (239 atoms): 941 to 1,585 s each on 16 vCPUs (AMD EPYC).", "r²SCAN relaxation of the stack in our DFT code, 10 runs (239 atoms): 124 to 286 s each on 16 vCPUs (AMD EPYC, Intel Xeon)."]}